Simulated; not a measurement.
{"formula": "FePt", "space_group": "P4/mmm", "property": "sound speeds, the Debye temperature, and rough estimates of the thermal conductivity", "method": {"name": "Christoffel's equation for sound, starting from the crystal as relaxed in MS2", "program": "VASP 6.6.1", "run_in": "MS2", "by_quantity": ["Debye temperature, longitudinal speed of sound, transverse speed of sound: MS2, from the elastic constants"], "in_general": "The elastic constants, from strained cells in the ground state's own method, give the speeds and the Debye temperature. Cahill's model gives the conductivity of a glass, and Slack's formula a rough one for the crystal, with no scattering calculated and the anharmonicity guessed from Poisson's ratio. In our test on 51 measured crystals, with r²SCAN's elastic constants, Slack's was typically off by a factor of 2.6, either way. The ground state's own program gives the stresses. Our own scripts fit the elastic constants to them, and apply the published formulas.", "caveats": ["In our tests on magnetic metals, MS2's runs in VASP on one structure settled in states up to 0.17 eV per atom apart."]}, "structure": {"cell": {"a": 2.721, "c": 3.653}, "sites": [["Fe", "1a", 0, 0, 0], ["Pt", "1d", 0.5, 0.5, 0.5]], "relaxed_in": "MS2", "starting_structure": "a measured one from the Crystallography Open Database"}, "values": {"longitudinal_sound_speed_of_a_polycrystal_in_km/s": 4.81, "shear_sound_speed_of_a_polycrystal_in_km/s": 2.53, "Debye_mean_of_the_sound_speeds_in_km/s": 2.8, "highest_sound_speed_in_any_direction_in_km/s": 5.23, "lowest_sound_speed_in_any_direction_in_km/s": 1.91, "acoustic_impedance_of_a_polycrystal_in_MRayl": 74.2, "Debye_temperature_from_the_elastic_constants_in_K": 350, "least_lattice_thermal_conductivity_at_300_K_by_Cahill's_model_in_W/(m_K)": 0.88, "lattice_thermal_conductivity_at_300_K_by_Slack's_formula_in_W/(m_K)": null}, "notes_on_the_results": {"notes": ["Sound, from the elastic constants by VASP's MS2: in a polycrystal 4.81 km/s lengthwise and 2.53 in shear, from a bulk modulus of 225 GPa, a shear modulus of 98.7 GPa and a density of 15.41 g/cm³. Its acoustic impedance is 74.2 MRayl.", "The three waves' speeds in km/s are 5.23, 2.70 and 1.91 along a; 4.61, 2.70 and 2.70 along c. Over all directions they range from 1.91 to 5.23.", "Debye temperature: 350 K, from a mean speed of 2.80 km/s, which is over the single crystal's directions and weights the slowest waves most.", "Cahill's model gives 0.88 W/(m K) at 300 K for the conductivity that its lattice would have as a glass, which is roughly the least that it could have.", "In MS2 it is a metal, whose electrons carry and scatter heat, so Slack's estimate is left out."]}, "run_times": {"this_calculation": ["The learned potential PET-OMat, finite-difference Hessian to precondition DFT's relaxation, 7 runs (4 atoms): 1 s each on 4 vCPUs (AMD EPYC), summing to 7 s.", "VASP, MS2 relaxation in a fixed cell for the elastic constants, 7 runs (4 atoms, 7,560 k-points, spin-polarised, 1 step): 30 to 93 min each on 32 vCPUs, summing to 8.8 h.", "Together these used 282 vCPU-hours."]}}